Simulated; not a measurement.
{"formula": "Y8Bi3Te4Se", "space_group": "R-3m", "property": "Bader charges", "method": {"name": "r²SCAN+rVV10, with Bader's analysis of the density", "program": "our DFT code", "known_error": "In our tests on over 100 crystals, our DFT code's and VASP's mean charges of an element differed by 0.01 e in the median, and by about 0.3 e at most, in perchlorates, where our DFT code's match a calculation with all the electrons."}, "notes": ["Sites are numbered by element in the order of the structure's list, and are given only where an element's atoms differ by 0.05 e or more.", "A Bader charge is not an oxidation state: in a salt it's usually smaller, and in an alloy it also counts how the atoms share the space.", "Our own script averages the atoms' charges, and gives any maximum of the density on a bond between two like atoms of a non-metal or metalloid to those atoms.", "Electrons between the atoms, as in an electride, count as an atom's unless the density has a maximum there.", "The values leave out spin–orbit coupling."], "structure": {"cell": {"a": 8.708, "c": 21.296}, "sites": [["Y", "6c", 0, 0, 0.2498], ["Y", "18h", 0.1584, 0.8416, 0.5796], ["Bi", "9d", 0.5, 0, 0.5], ["Te", "3a", 0, 0, 0], ["Te", "9e", 0.5, 0, 0], ["Se", "3b", 0, 0, 0.5]], "relaxed_in": "r²SCAN+rVV10", "starting_structure": "a calculated one from the Alexandria database"}, "values": {"mean_charges_e": {"Y": 1.67, "Bi": -1.79, "Te": -1.56, "Se": -1.74}, "charges_of_unlike_sites_e": {"Te1": -1.46, "Te2": -1.59}, "mean_basin_volumes_Å3": {"Y": 17.2, "Bi": 42.9, "Te": 41.4, "Se": 34.0}}, "ground_state": {"method": "r²SCAN+rVV10", "program": "our DFT code", "energy_above_hull_meV_per_atom": 32, "magnetic_order": "none"}, "run_times": {"this_property": ["Our DFT code, r²SCAN+rVV10 single point with Bader charges (16 atoms, 8×8×8 k-mesh): 34 s on 16 vCPUs (AMD EPYC)."]}}